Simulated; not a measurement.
{"series": "Hyperfine couplings: pairs of H in oxygen vacancies in amorphous In–Ga–Zn oxide (In:Ga:Zn = 3:2:1)", "what_changes": "the site", "about": "These values are gathered from the members' own records, and the series may have further members that aren't given here. A pair of members is compared in the methods that have both. The methods disagree on it if two put it in opposite orders, each by more than any stated margin, and it's otherwise too close to tell if one is within that margin. Signs are counted likewise. A percentage is null where the mean size is within the margin. Agreement between methods doesn't show that they're right.", "quantities": [{"quantity": "¹H's isotropic coupling at an H that isn't a hydroxyl's at charge +1 (with one electron trapped on metals), in MHz", "methods_and_checks": ["Plane-wave PAW DFT in VASP 6.6.1, with the potentials In_d, Ga_d_GW, Zn, O and H, at 450 eV, in a periodic amorphous cell of about 72 metal atoms, made self-consistent at the one k-point (¼, ¼, ¼). Each run begins with a rough one in PBEsol, which in a charged cell gives a BRMIX warning, as it starts from neutral atoms. Every run is a single point at a structure that r²SCAN relaxed in our DFT code, in a cell that a learned potential had quenched. A defect's structure is a minimum from a search about one site. It needn't be the lowest there, nor its charge the stable one. The cell has one defect for about 100 O, and a uniform background cancels any charge. Its O are matched to the perfect film's by the least movement, which also names any vacant site, and a distance from the defect is from the nearest of that site and its H. r²SCAN and LAK are meta-GGAs, and HSE06 is a screened hybrid. A hyperfine coupling, as ESR or ENDOR sees it, is between the cell's one unpaired electron and a nucleus, with the atoms at rest, scalar relativity and no spin–orbit coupling. It has an isotropic (Fermi contact) part and a dipolar one, and its principal values include both. The core's polarisation is included for O, and left out for the metals. The nuclear g-factors are 5.586 for ¹H, −0.758 for ¹⁷O, 1.231 for ¹¹⁵In, 1.344 for ⁶⁹Ga and 0.350 for ⁶⁷Zn, from PySCF's table. An atom's spin is that within its own sphere, so the atoms' spins add up to less than one, and H's small sphere holds only about 37% of a neutral H atom's. The spread is the share of the atoms over which the spin lies, by the participation ratio of their spins' sizes. The pattern's standard deviation is that in field of all the ESR lines together, resolved splittings included, from the couplings of all the cell's In, Ga and H, taken as those isotopes, over all directions, at a g of 2 and in a much greater field. It isn't one line's width, and where one nucleus gives most of it, ESR may see separate lines. In, Ga and Zn count as bonded to O within 2.65, 2.35 and 2.5 Å, and to H within 2.45, 2.2 and 2.25, and H to O within 1.3. Such a form is almost never the stable one, and many sites have none. Of about 2,100, 99% lay over the mean of the two neighbouring charges in HSE06, and a neutral H atom by 1.7 to 3.2 eV. In eight small radicals in r²SCAN, each element's largest principal values were on average within 3% of those of PySCF with all electrons. In another, whose spin lies in a p orbital of O, r²SCAN's isotropic part there was 50% too large, and HSE06's 4%. At a Zn with spin in its d shell, the core's term that is left out can exceed the isotropic coupling. In six defects' cells in r²SCAN, four k-points moved the largest isotropic coupling by at most 3%, though in three the gap closed, so a larger cell, which wasn't tried, might not hold the electron so. LAK's and HSE06's values are at r²SCAN's structure, and would differ at their own. No second code has repeated a film. Against the largest principal values at ten nuclei, of interstitial Zn in ZnSe, H in CaF₂, muonium in MgO and the radicals ZnH, GaO and InO, HSE06's median miss was 5%, with eight within 30%, which passes our bars of 15% and three quarters. r²SCAN's was 5%, and LAK's 6%. But the only Ga and In among them, in GaO and InO, were 46 and 68% too small in HSE06, 30 and 44% in r²SCAN, and 10 and 12% in LAK. We found no measured coupling of a vacancy, or in a film."], "members": [{"member": "cell 1, site 157, H 173 (no metal)", "note": "Its form is shallow in r²SCAN, and may ionise in a larger cell.", "r²SCAN": -28.0, "LAK": -31.0, "HSE06": -29.0}, {"member": "cell 1, site 157, H 174 (In)", "note": "Its form is shallow in r²SCAN, and may ionise in a larger cell.", "r²SCAN": 134.0, "LAK": 141.0, "HSE06": 129.0}], "agreement": {"margin": 10.0, "all methods": {"on_each_member's_sign": {"agree": 2, "disagree": 0}, "on_each_pair's_order": {"agree": 1, "disagree": 0}}, "LAK against r²SCAN": {"on_each_member's_sign": {"agree": 2, "disagree": 0}, "on_each_pair's_order": {"agree": 1, "disagree": 0}, "mean_difference": 2.0, "mean_absolute_difference_as_percent_of_the_mean_size": 6.2, "mean_absolute_difference_in_changes_between_members_as_percent_of_their_mean_size": 6.2}, "HSE06 against r²SCAN": {"on_each_member's_sign": {"agree": 2, "disagree": 0}, "on_each_pair's_order": {"agree": 1, "disagree": 0}, "mean_difference": -3.0, "mean_absolute_difference_as_percent_of_the_mean_size": 3.7, "mean_absolute_difference_in_changes_between_members_as_percent_of_their_mean_size": 2.5}}}]}